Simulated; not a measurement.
{"formula": "Ni2TiGa", "space_group": "Fm-3m", "property": "relaxed structure and ground state", "method": {"name": "r²SCAN", "program": "ABINIT 10.8.3", "in_general": "The crystal is relaxed with density functional theory in ABINIT, a plane-wave PAW code, using r²SCAN, a meta-GGA functional, with spin. DFT starts from a learned potential's guess (PET-MAD or PET-OMat) where that lies near the starting structure, and from the starting structure too where the guess goes far. A few collinear magnetic orders are tried wherever a moment survives, and the relaxation keeps the starting symmetry unless such an order lowers it. All this is at 0 K, for perfectly ordered crystals, without zero-point energy, spin–orbit coupling, a Hubbard U or long-range dispersion forces. ABINIT's PAW files are the JTH set, which was made with PBE."}, "structure": {"cell": {"a": 5.844}, "sites": [["Ni", "8c", 0.25, 0.25, 0.25], ["Ti", "4a", 0, 0, 0], ["Ga", "4b", 0.5, 0.5, 0.5]], "relaxed_in": "r²SCAN", "starting_structure": "a measured one from the Crystallography Open Database", "before_relaxation": {"space_group": "Fm-3m", "cell": {"a": 5.88}, "sites": [["Ni", "8c", 0.25, 0.25, 0.25], ["Ti", "4a", 0, 0, 0], ["Ga", "4b", 0.5, 0.5, 0.5]]}}, "values": {"volume_Å3_per_atom": 12.48, "density_g_per_cm3": 7.82, "formation_energy_eV_per_atom": -0.553, "band_gap_eV": 0.0, "magnetic_order": "none"}, "measured": ["Measured at an unlisted temperature: a = 5.880 Å (Dopovidi Akademii Nauk Ukrains'koi RSR, page 1329, 1962; COD 1522461). The relaxed volume is 1.8% smaller."], "notes_on_the_results": {"notes": ["Relaxed Ni₂TiGa: space group Fm-3m, 4 atoms in the primitive cell, 12.48 Å³ per atom, 7.82 g/cm³", "Neighbours: Ni has 4 Ga at 2.53 Å, 4 Ti at 2.53 Å and 6 Ni at 2.92 Å. Ti has 8 Ni at 2.53 Å and 6 Ga at 2.92 Å. Ga has 8 Ni at 2.53 Å and 6 Ti at 2.92 Å.", "Formation energy: −0.553 eV per atom, from ferromagnetic fcc Ni (space group Fm-3m), ω-Ti (space group P6/mmm, lower in r²SCAN than its usual form) and α-Ga (space group Cmce).", "Magnetism: no moments. No lower state came from starting with parallel or opposed spins.", "Band gap (r²SCAN): none, so it is a metal. The density of states at the Fermi level, averaged over about 0.1 eV, is 0.84 per eV per atom."]}, "run_times": {"this_calculation": ["ABINIT, r²SCAN single point, 10 runs (light settings): from 55 s (4 atoms, 8×8×8 k-mesh) to 16 min (8 atoms, 256 k-points, spin-polarised) on 16 vCPUs, summing to 56 min.", "The learned potential PET-OMat, finite-difference Hessian to precondition DFT's relaxation, 2 runs (4 atoms): 7 s each on 4 vCPUs (Intel Xeon).", "ABINIT, r²SCAN relaxation, 2 runs (4 atoms, 2 steps): 2.2 min (7×7×7 k-mesh) and 3.6 min (13×13×13 k-mesh) on 16 vCPUs (AMD EPYC).", "ABINIT, r²SCAN single point with band energies (4 atoms, 1,024 k-points, bands at 96 k-points): 94 s on 16 vCPUs (AMD EPYC).", "Together these used 17 vCPU-hours."]}}